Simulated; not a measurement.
{"formula": "HfP2S6", "space_group": "Fdd2", "property": "Bader charges", "method": {"name": "r²SCAN+rVV10, with Bader's analysis of the density", "program": "our DFT code", "known_error": "In our tests on over 100 crystals, our DFT code's and VASP's mean charges of an element differed by 0.01 e in the median, and by about 0.3 e at most, in perchlorates, where our DFT code's match a calculation with all the electrons."}, "notes": ["A Bader charge is not an oxidation state: in a salt it's usually smaller, and in an alloy it also counts how the atoms share the space.", "Our own script averages the atoms' charges, and gives any maximum of the density on a bond between two like atoms of a non-metal or metalloid to those atoms.", "The values leave out spin–orbit coupling.", "The remaining notes are on the crystal's structure and ground state.", "The gap in r²SCAN+rVV10 is typically 20 to 30% too narrow, by our tests."], "structure": {"cell": {"a": 7.681, "b": 11.346, "c": 21.566}, "sites": [["Hf", "8a", 0, 0, 0], ["P", "16b", 0.1122, 0.0615, 0.1615], ["S", "16b", 0.0136, 0.2228, 0.9858], ["S", "16b", 0.0092, 0.2255, 0.1694], ["S", "16b", 0.0121, 0.2725, 0.3311]], "relaxed_in": "r²SCAN+rVV10", "starting_structure": "a calculated one from the Materials Project"}, "values": {"mean_charges_e": {"Hf": 2.25, "P": 1.32, "S": -0.82}, "mean_basin_volumes_Å3": {"Hf": 12.3, "P": 10.8, "S": 32.9}}, "ground_state": {"method": "r²SCAN+rVV10", "program": "our DFT code", "energy_above_hull_meV_per_atom": 0, "magnetic_order": "none"}, "run_times": {"this_property": ["Our DFT code, r²SCAN+rVV10 single point with Bader charges (18 atoms, 96 k-points): 74 s on 16 vCPUs (Intel Xeon)."]}}